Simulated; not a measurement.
{"formula": "BaMg4GeSi2", "space_group": "P4/mmm", "property": "relaxed structure and formation energy", "method": {"name": "r²SCAN", "program": "dft", "known_error": "On alloys and other crystals with few anions or none in our tests, it missed measured formation enthalpies by 0.05 eV per atom and volumes by 1.5% on average. Its competing phases and elements may have used any of our builds. Put on one zero, their energies agreed within 0.13 meV per atom in nine of ten, but about one magnetic run in fifty ended in another state."}, "notes": ["A learned potential took the relaxation's first steps, and DFT finished it. No distortion of lower symmetry was looked for, except any that an order of spins or orbitals brings, so the crystal may be unstable against one.", "The hull is built from a list of measured and predicted phases of these elements, in the same method. Most of those were relaxed by a learned potential and then loosely by DFT, which in a few left the potential's cell as it was.", "The states at the Fermi level are averaged over about 0.1 eV.", "Our list of phases has no other structure of this formula, so none was compared."], "values": {"formation_energy_eV_per_atom": -0.396, "energy_above_hull_meV_per_atom": 0, "cohesive_energy_eV_per_atom": 3.16, "band_gap_eV": 0.0, "states_at_fermi_level_per_eV_per_atom": 0.09, "unenhanced_sommerfeld_coefficient_mJ_per_K2_per_mol_of_atoms": 0.22, "density_g_per_cm3": 3.28, "volume_Å3_per_atom": 22.96, "magnetic_order": "none", "dimensions_of_bonding": 3, "is_polar": false, "nearest_neighbours_Å": {"Si–Si": 2.45, "Mg–Si": 2.75, "Mg–Ge": 2.8, "Ba–Si": 3.49}, "neighbours": {"Ba": "8 Si at 3.49 Å and 8 Mg at 3.57 Å", "Mg": "2 Si at 2.75 Å, 2 Ge at 2.80 Å, 5 Mg (1 at 3.16 and 4 at 3.26 Å) and 2 Ba at 3.57 Å", "Ge": "8 Mg at 2.80 Å [cube]", "Si": "1 Si at 2.45 Å, 4 Mg at 2.75 Å and 4 Ba at 3.49 Å"}, "lowest_mixture_of_other_formulas": [{"formula": "BaMg4Si3", "space_group": "P4/mmm", "share_of_atoms": 0.667, "formation_energy_eV_per_atom": -0.339, "structure_is_from": "the Materials Project"}, {"formula": "BaMg4Ge3", "space_group": "P4/mmm", "share_of_atoms": 0.333, "formation_energy_eV_per_atom": -0.486, "structure_is_from": "the Materials Project"}], "energy_above_that_mixture_meV_per_atom": -8}, "structure": {"cell": {"a": 4.617, "c": 8.618}, "sites": [["Ba", "1a", 0, 0, 0], ["Mg", "4i", 0, 0.5, 0.3167], ["Ge", "1b", 0, 0, 0.5], ["Si", "2h", 0.5, 0.5, 0.1423]], "relaxed_in": "r²SCAN", "before_relaxation": {"source": "a calculated one from the Open Quantum Materials Database", "space_group": "P4/mmm", "cell": {"a": 4.635, "c": 8.639}, "sites": [["Ba", "1a", 0, 0, 0], ["Mg", "4i", 0, 0.5, 0.3171], ["Ge", "1b", 0, 0, 0.5], ["Si", "2h", 0.5, 0.5, 0.1422]]}}, "notes_on_the_results": {"notes": ["The formation energy is relative to bcc Ba, hcp Mg, diamond Ge and diamond Si.", "The relaxed crystal is itself among the listed phases, one from our own calculations.", "No moments survive from a start with parallel spins.", "It has no gap, as the valence and conduction bands overlap, by at least 0.37 eV."]}, "run_times": {"relaxation_and_ground_state": ["The learned potential PET-MAD, first guess at the structure, which DFT may not use (8 atoms): 18 s on 4 vCPUs (AMD EPYC).", "r²SCAN single point, 4 runs (8 atoms): from 8 s (192 k-points, light settings) to 14 s (486 k-points) on 4 vCPUs (AMD EPYC), summing to 42 s.", "r²SCAN relaxation (8 atoms, 192 k-points, 6 steps): 17 s on 4 vCPUs (AMD EPYC).", "r²SCAN single point with band energies, 2 runs (8 atoms, 294 k-points): 9 s (bands at 13 k-points) and 15 s (bands at 126 k-points) on 4 vCPUs (AMD EPYC).", "r²SCAN single point with band energies (8 atoms, 294 k-points, bands at 370 k-points): 11 s on 16 vCPUs (AMD EPYC).", "Together these used 9.7 vCPU-minutes."]}}